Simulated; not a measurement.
{"formula": "La3AsP2", "space_group": "I4/mmm", "property": "plasma frequency and Fermi velocity", "method": {"name": "r²SCAN+rVV10", "program": "The DFT code and BoltzTraP2 26.3.1", "known_error": "In our tests on 28 metals, its plasma frequencies missed the measured ones by 13% in the median and were mostly too high, most of all in the magnets Fe and FeSn, at 1.7 and 2.6 times the measured."}, "caution": "Some of these results are doubtful; see the notes after them.", "values": {"plasma_frequency_eV": null, "rms_fermi_velocity_1e5_m_per_s": null, "resistivity_times_mean_free_path_1e-16_ohm_m2": null}, "structure": {"cell": {"a": 4.309, "c": 18.274}, "sites": [["La", "2a", 0, 0, 0], ["La", "4e", 0, 0, 0.3316], ["As", "2b", 0, 0, 0.5], ["P", "4e", 0, 0, 0.1668]], "relaxed_in": "r²SCAN+rVV10", "starting_structure": "a calculated one from the Alexandria database"}, "ground_state": {"method": "r²SCAN+rVV10", "program": "dft", "energy_above_hull_meV_per_atom": 5, "magnetic_order": "none"}, "notes_on_the_results": {"notes": ["BoltzTraP2 interpolated the bands from 1826 irreducible k-points. The sums over the Fermi surface are at 300 K, without spin–orbit coupling. The plasma frequency is Drude's, unscreened. All electrons are taken to have one mean free path λ, which isn't calculated. Correlations that make electrons heavier are left out. The figures below failed a check, so they are only a guide, and aren't given as values.", "The plasma frequency is 0.30 eV in the ab plane and 0.29 along c, with a root mean square of 0.30. The root-mean-square velocity is 2.74 × 10⁵ m/s. On their own k-mesh, these sums have 0.013 states per eV and atom at the Fermi level.", "The resistivity times λ is 1600 × 10⁻¹⁶ Ω m² in the ab plane and 1900 along c, with a harmonic mean of 1700. A product of over 999 isn't given as a value, since it is only rough, and the k-mesh's noise can make it far too low.", "With under 0.02 states per eV and atom at the Fermi level the sums are unsure, since the k-meshes may miss or misjudge such small pockets of carriers. The valence and conduction bands overlap by next to nothing, if at all, so the number of carriers depends strongly on the temperature.", "The remaining notes are on the crystal's structure and ground state.", "The ground state's bands, in r²SCAN+rVV10, touch or overlap only slightly, and that functional can close a real gap."]}, "run_times": {"this_property": ["r²SCAN+rVV10 single point with band energies, 2 runs (6 atoms, 243 k-points): 12 s (bands at 60 k-points) and 12 s (bands at 108 k-points) on 4 vCPUs (AMD EPYC).", "r²SCAN+rVV10 single point with band energies, 7 runs (6 atoms, 243 k-points): from 8 s (bands at 264 k-points) to 21 s (bands at 1,826 k-points) on 16 vCPUs (AMD EPYC), summing to 81 s.", "BoltzTraP2, band interpolation and Boltzmann transport, 5 runs (6 atoms, 9 bands): from 5 s (60 irreducible k-points) to 27 s (1,826 irreducible k-points) on 4 vCPUs (AMD EPYC), summing to 51 s.", "Together these used 27 vCPU-minutes."]}}